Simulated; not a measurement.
{"formula": "Ni3S2", "space_group": "R32", "property": "the elastic constants, and the bulk, shear and Young's moduli, in a hybrid", "method": {"name": "small strains in a hybrid, starting from the crystal as relaxed in HSEsol", "program": "dft", "run_in": "HSEsol", "as_run": ["The DFT code strained the relaxed crystal in HSEsol. Its stresses are corrected for a coarse k-mesh by runs of r²SCAN. r²SCAN has next to no gap there, so that correction is rough."], "in_general": "The crystal is strained slightly along each independent direction, in the hybrid that relaxed it and its own magnetic order. Each cell's atoms are relaxed on a coarse k-mesh, and r²SCAN's change of stress on a fine one corrects for that, except in a magnetic or correlated insulator, or where a strain nearly closes r²SCAN's gap. The moduli are Hill's means at 0 K. The DFT code relaxes the crystal and each strained cell's atoms, and gives the stresses. Our own scripts combine them and fit the constants.", "caveats": ["Those differ slightly, which adds to the error of any difference between the runs, and can by itself fail a check."]}, "caution": "Some of these results are doubtful; see the notes after them.", "structure": {"cell": {"a": 5.613, "c": 6.944}, "sites": [["Ni", "9d", 0.7456, 0, 0], ["S", "6c", 0, 0, 0.2435]], "relaxed_in": "HSEsol", "starting_structure": "a measured one from the Crystallography Open Database"}, "values": {"bulk_modulus_in_GPa": 149, "shear_modulus_in_GPa": 68, "Young's_modulus_in_GPa": 176}, "notes_on_the_results": {"notes": ["The DFT code strained the relaxed crystal in HSEsol. Its stresses are corrected for a coarse k-mesh by runs of r²SCAN. r²SCAN has next to no gap there, so that correction is rough.", "Elastic constants in GPa (atoms relaxed under strains of about 2%, x along a and y in the plane of a and b): C₁₁ = 249, C₁₂ = 135, C₁₃ = 83.2, C₃₃ = 248, C₄₄ = 70.5, C₁₄ = 9.5.", "A polycrystal, by Hill's mean: bulk modulus 149 GPa, shear modulus 67.5 GPa, Young's modulus 176 GPa, Poisson's ratio 0.30.", "With 256 k-points on the coarse mesh in place of 200, the bulk and shear moduli are 149 and 68.5 GPa, and single strains' stiffnesses move by up to 3%.", "Held at the hybrid's lattice and not its own, and with its atoms relaxed, r²SCAN gives a bulk modulus of 168 GPa and a shear modulus of 67.8 GPa."], "on_the_method": {"caveats": ["With 256 k-points on the coarse mesh in place of 200, the bulk and shear moduli are 149 and 68.5 GPa, and single strains' stiffnesses move by up to 3%."]}}, "run_times": {"this_calculation": ["r²SCAN relaxation in a fixed cell for the elastic constants, 5 runs (5 atoms, 17×17×17 k-mesh): from 45 s (5 steps) to 3.6 min (4 steps) on 16 vCPUs, summing to 9.4 min.", "HSEsol relaxation in a fixed cell for the elastic constants, 4 runs (5 atoms, 200 k-points): from 2.0 min (5 steps) to 46 min (3 steps) on 16 vCPUs, summing to 56 min.", "r²SCAN single point for the elastic constants, 8 runs (5 atoms): from 5 s (200 k-points) to 5 s (256 k-points) on 4 vCPUs (AMD EPYC), summing to 40 s.", "r²SCAN single point for the elastic constants, 4 runs (5 atoms, 17×17×17 k-mesh): 21 to 38 s each on 16 vCPUs (AMD EPYC), summing to 2.1 min.", "HSEsol single point for the elastic constants, 4 runs (5 atoms, 256 k-points): 42 to 71 s each on 16 vCPUs (AMD EPYC), summing to 3.4 min.", "Together these used 19 vCPU-hours."]}}